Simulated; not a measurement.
{"formula": "Tl2U3MoO12", "space_group": "C2/m", "property": "relaxed structure and formation energy", "method": {"name": "r²SCAN+U (U = 1 eV on uranium and 2.7 eV on Mo)", "program": "dft", "known_error": "On oxides and halides of Ce and uranium in our tests, it missed measured formation enthalpies by 0.04 eV per atom on average."}, "notes": ["DFT took every step of the relaxation. No distortion of lower symmetry was looked for, except any that an order of spins or orbitals brings, so the crystal may be unstable against one.", "The values with spin–orbit coupling rest on a further run, with no atom moved and the spins started along c. All the others leave it out.", "The hull is built from a list of measured and predicted phases of these elements, in the same method. Most of those were relaxed by a learned potential and then loosely by DFT, which in a few left the potential's cell as it was.", "The energies of the metals with a U, and of O₂, F₂ and Cl₂, each have a shift that is fitted to measured formation enthalpies.", "A label such as U1 counts that element's sites, in the structure's order.", "Our list of phases has no other structure of this formula, so none was compared.", "Uranium has no stable isotope, so this crystal is radioactive.", "The formation energy isn't corrected for spin–orbit coupling.", "The gap in r²SCAN+U may be too narrow, but a U on Mo or W can also open a gap in a crystal that is really a metal.", "r²SCAN+U can choose the wrong magnetic order, or give one to a crystal that really has none.", "With a U, an order of the d orbitals can distort a crystal far more than it really does."], "caution": "Some of these results are doubtful; see the notes after them.", "structure": {"cell": {"a": 12.995, "b": 7.946, "c": 7.641, "beta": 122.46}, "sites": [["Tl", "4i", 0.3137, 0, 0.9677], ["U", "2a", 0, 0, 0], ["U", "4f", 0.25, 0.25, 0.5], ["Mo", "2c", 0, 0, 0.5], ["O", "4i", 0.0605, 0, 0.8132], ["O", "4i", 0.3153, 0, 0.574], ["O", "8j", 0.1262, 0.1741, 0.5693], ["O", "8j", 0.1306, 0.1912, 0.1858]], "relaxed_in": "r²SCAN+U (U = 1 eV on uranium and 2.7 eV on Mo)", "before_relaxation": {"source": "a calculated one from the Alexandria database", "space_group": "R-3m", "cell": {"a": 7.919, "c": 18.589}, "sites": [["Tl", "6c", 0, 0, 0.3923], ["U", "9d", 0.5, 0, 0.5], ["Mo", "3a", 0, 0, 0], ["O", "18h", 0.1216, 0.8784, 0.9362], ["O", "18h", 0.1299, 0.8701, 0.1918]]}}, "values": {"formation_energy_eV_per_atom": -2.587, "energy_above_hull_meV_per_atom": 98, "band_gap_eV": 0.96, "gap_is_direct": false, "least_direct_gap_eV": 1.0, "density_g_per_cm3": 7.04, "volume_Å3_per_atom": 18.49, "magnetic_order": "ferromagnetic", "kind_of_order_is_decided_in_this_method": true, "net_moment_μB_per_formula_unit": 2.0, "band_gap_with_spin_orbit_eV": 0.81, "dimensions_of_bonding": 3, "is_polar": false, "nearest_neighbours_Å": {"U–O": 1.96, "Mo–O": 1.99, "Tl–O": 2.84}, "neighbours": {"Tl": "6 O at 2.84 to 3.03 Å", "U1 and U2": "6 O at 1.96 to 2.15 Å [UO₆ octahedron, angles 85 to 95°]", "Mo": "6 O (4 at 1.99 and 2 at 2.08 Å) [MoO₆ octahedron, angles 87 to 93°]", "O1 and O3": "1 U at 1.96 to 2.04 Å, 1 Mo at 1.99 to 2.08 Å and 1 Tl at 2.84 to 3.03 Å", "O2 and O4": "2 U at 2.10 to 2.15 Å (139 to 140° apart) and 1 Tl at 2.97 to 3.02 Å"}, "shortest_distances_of_other_pairs_Å": {"Tl–Mo": 3.71, "Tl–U": 3.77, "U–Mo": 3.81, "U–U": 3.97}, "lowest_mixture_of_other_formulas": [{"formula": "U13O34", "space_group": "Amm2", "share_of_atoms": 0.522, "formation_energy_eV_per_atom": -3.41, "structure_is_from": "the Materials Project"}, {"formula": "Tl2MoO4", "space_group": "C2", "share_of_atoms": 0.285, "formation_energy_eV_per_atom": -1.594, "structure_is_from": "the Materials Project"}, {"formula": "Tl2UMo2O10", "space_group": "Pca2_1", "share_of_atoms": 0.111, "formation_energy_eV_per_atom": -2.13, "structure_is_from": "the Materials Project"}, {"formula": "Tl2U2O7", "space_group": "Imma", "share_of_atoms": 0.082, "formation_energy_eV_per_atom": -2.617, "structure_is_by_analogy": true}], "energy_above_that_mixture_meV_per_atom": 98}, "notes_on_the_results": {"notes": ["The crystal's relaxation began in space group R-3m with 18 atoms in the primitive cell, and didn't keep that symmetry.", "Through its 6 O, Tl shares faces with 2 U and 1 Mo, and corners with 3 U. Through its 6 O, U1 shares corners with 6 Tl, 4 U (U–O–U 139°) and 2 Mo. Through its 6 O, U2 shares faces with 2 Tl, and corners with 4 U (U–O–U 139 to 140°) and 2 Mo. Through its 6 O, Mo shares faces with 2 Tl, and corners with 6 U.", "Started from a learned potential's guess instead, DFT relaxes the crystal into another form, which isn't clearly lower.", "The formation energy is relative to hcp Tl, uranium's fitted energy, Mo's fitted energy and O₂'s fitted energy.", "Occupations of the f and d shells' natural orbitals, out of 1 for each spin, with U = 2.7 eV on Mo and 1 eV on uranium: U2, majority 0.35, 0.27, 0.25, 0.16, 0.14, 0.13, 0.00 and minority 0.30, 0.26, 0.25, 0.14, 0.13, 0.12, 0.00; U1, majority 0.39, 0.27, 0.24, 0.18, 0.14, 0.11, 0.00 and minority 0.36, 0.23 × 2, 0.14, 0.13, 0.10, 0.00; Mo, majority 0.95, 0.93, 0.38, 0.33, 0.28 and minority 0.34, 0.31, 0.21, 0.15 × 2.", "The electrons with a U may settle in several states, and this is the lowest that a search found in this cell. The orbitals with a U have less symmetry than the starting structure, and the atoms were free to follow.", "The band gap is indirect, from Γ to the zone-boundary point k = (1, 0, −0.5). Both edges of the gap belong to the majority spin. The least direct gap within one spin lies at the zone-boundary point k = (1, 0, −0.5). Here k is in the reciprocal axes of the conventional cell.", "Spin–orbit coupling changes the gap by at most a third, and on average narrows the direct gaps by under a third of the least one, so the bands are taken not to be inverted by it."]}, "run_times": {"relaxation_and_ground_state": ["r²SCAN+U single point, 21 runs (18 atoms): from 37 s to 4.4 min (both of those: 3×3×3 k-mesh, spin-polarised) on 4 vCPUs (Intel Xeon), summing to 34 min.", "r²SCAN+U single point, 48 runs: from 16 s (18 atoms, 108 k-points, spin-polarised, light settings) to 12 min (72 atoms, 30 k-points, spin-polarised) on 16 vCPUs, summing to 89 min.", "r²SCAN+U single point, 2 runs (72 atoms, spin-polarised): 9.1 min (36 k-points) and 14 min (64 k-points, light settings) on 32 vCPUs (Intel Xeon).", "r²SCAN+U search for the lowest filling of the orbitals, 4 runs (18 atoms, spin-polarised, light settings): from 55 s to 8.3 min (both of those: 2×2×2 k-mesh) on 4 vCPUs (Intel Xeon), summing to 22 min.", "r²SCAN+U search for the lowest filling of the orbitals (72 atoms, 4 k-points, spin-polarised, light settings): 85 s on 16 vCPUs (Intel Xeon).", "r²SCAN+U relaxation, 16 runs: from 38 s (18 atoms, 5×5×5 k-mesh, 3 steps) to 32 min (36 atoms, 36 k-points, spin-polarised, 21 steps) on 16 vCPUs (Intel Xeon), summing to 98 min.", "r²SCAN+U relaxation, 2 runs (72 atoms, 64 k-points, spin-polarised): 39 min (3 steps) and 40 min (2 steps) on 32 vCPUs (Intel Xeon).", "r²SCAN+U relaxation, unconverged (72 atoms, 12 k-points, spin-polarised, 40 steps): 2.8 h on 16 vCPUs (Intel Xeon).", "r²SCAN+U single point with band energies, 4 runs (18 atoms, spin-polarised): from 28 s (48 k-points, bands at 16 k-points) to 74 s (120 k-points, bands at 22 k-points) on 16 vCPUs (Intel Xeon), summing to 3.9 min.", "r²SCAN+U+SOC single point with band energies, 2 runs (18 atoms, 48 k-points): 4.1 min (bands at 16 k-points) and 9.5 min (with a search for the band edges over many further k-points) on 16 vCPUs.", "Together these used 158 vCPU-hours."]}}